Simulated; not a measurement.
{"material": "Cu(111) on W₂C(111) (ζ-Fe₂N structure)", "family": "metal films on conducting carbides and nitrides", "design": {"metal": "Cu(111)", "substrate": "W2C(111)"}, "interface": "Cu(111) on W₂C(111) (ζ-Fe₂N structure)", "metal_structure": "fcc", "model": "A clean film on a clean face, at 0 K. It is strained to a common cell with at least six of its atoms to a layer, and never to a smaller one or a multiple of that, even where the two lattices match, so it usually meets the face at many different sites. The work of adhesion is the work to part them, or twice the metal's surface energy if that is less. The contact angle follows from it by the Young–Dupré equation.", "method": "r²SCAN+rVV10 with PAW at 450 eV, in the DFT code. The learned potential PET-MAD searched for the face's reconstruction and the film's placing, and DFT relaxed the lowest that it found, with the ceramic's lower half held and the film's outer layers rigid. There is no dipole correction. Each material's crystal and surface energy, and an insulator's band edges, were calculated once beforehand, and aren't among this design's timed runs.", "check_against_measurements": {"summary": "The work of adhesion was compared with published wetting, mostly read at second hand (Samsonov 1980, Xiao 1996, Nicholas 1998, Frage 2002, and others). Nearly all is of liquid drops, whose works were divided by 0.78, the median ratio of the liquids' measured tensions to the calculated surface energies. Only six pairs on these crystals were scored, too few for a verdict. Changes between Ag, Cu, Co and Ni on TiN were 0.89 J/m² off, against 1.68 for predicting none. The one change of substrate was 2.7 J/m² off, against a single doubtful angle for Co on ZrN, so the least change is supported only for a change of metal. On TiN and TiC, Ag, Cu, Co and Sn came out 0.5 to 1.2 J/m² too high. Pairs that reacted in the laboratory or were disputed were left out, though some are allowed here, such as Co on TiC. The angle was not scored, and the height is unchecked. Those six are all on the rock salt structure. Two that were found later, Cu on Mo₂C and Ag on Ti₂SnC, were missed by 0.1 and 0.2 J/m². The second was calculated to wet fully, so its value is just twice silver's surface energy. The other structures are unchecked, as are films of Sb, Bi and compounds.", "properties": {"work of adhesion": {"bar": "missed, with an error in a change of 1.30 J/m² where at most 0.45 was allowed, on 4 independent changes where 8 were needed", "least_change_taken_as_resolved": "1.5 J/m²"}}}, "known_limit": "The work to part is the strained film's, while the metal's surface energy is the unstrained one. The contact angle, the cap on the work of adhesion and any interface energy therefore mix the two, and may be biased where the strain changes the film's area by over 5%, as it does in this cell. The size of that bias wasn't calculated.", "caution": "Some of these results are doubtful; see the notes after them.", "work_of_adhesion_J_per_m2": 3.11, "work_to_part_J_per_m2": 3.11, "work_to_part_before_sides_relax_J_per_m2": 3.84, "work_to_part_by_PET_MAD_J_per_m2": 2.5, "given_back_as_sides_relax_J_per_m2": {"film": 0.56, "ceramic": 0.16}, "contact_angle_degrees": 47, "metal_surface_energy_J_per_m2": 1.85, "ceramic_surface_energy_mean_of_both_faces_J_per_m2": 3.06, "first_layer_above_highest_ceramic_atom_angstrom": 1.63, "first_layer_to_nearest_ceramic_atom": {"Cu–W": {"least_angstrom": 2.35, "mean_angstrom": 2.63, "film_atoms": 17, "film_atoms_near_the_least": 12, "near_means_within_angstrom": 0.35}, "Cu–C": {"least_angstrom": 2.11, "mean_angstrom": 2.89, "film_atoms": 17, "film_atoms_near_the_least": 4, "near_means_within_angstrom": 0.35}}, "in_the_top_angstrom_of_a_cell_of_the_bare_face": "3 W and 3 C", "area_angstrom2": 98.1, "film_principal_strains": [0.0535, -0.002], "angle_as_laid_between_film_shortest_in_plane_bond_and_face_shortest_repeat_degrees": 18.1, "k_mesh": [4, 2, 1], "crystals": ["W₂C is indexed in Pbcn, with a = 4.710 Å, b = 6.064 Å, c = 5.195 Å, as DFT relaxed it. It started from the Materials Project's entry mp-2034, which PET-MAD relaxed first."], "structure_relaxed_by_PET_MAD": {"cell_angstrom": [[7.013, 0.0, 0.0], [0.685, 13.993, 0.0], [0.0, 0.0, 27.0]], "elements": ["W", "W", "W", "W", "C", "C", "C", "C", "W", "W", "W", "W", "C", "C", "C", "C", "W", "W", "W", "W", "W", "W", "W", "W", "W", "W", "W", "W", "C", "C", "C", "C", "W", "W", "W", "W", "C", "C", "C", "C", "W", "W", "W", "W", "W", "W", "W", "W", "W", "W", "W", "W", "C", "C", "C", "C", "W", "W", "W", "W", "C", "C", "C", "C", "W", "W", "W", "W", "W", "W", "W", "W", "Cu", "Cu", "Cu", "Cu", "Cu", "Cu", "Cu", "Cu", "Cu", "Cu", "Cu", "Cu", "Cu", "Cu", "Cu", "Cu", "Cu", "Cu", "Cu", "Cu", "Cu", "Cu", "Cu", "Cu", "Cu", "Cu", "Cu", "Cu", "Cu", "Cu", "Cu", "Cu", "Cu", "Cu", "Cu", "Cu", "Cu", "Cu", "Cu", "Cu", "Cu", "Cu", "Cu", "Cu", "Cu", "Cu", "Cu", "Cu", "Cu", "Cu", "Cu", "Cu", "Cu", "Cu", "Cu", "Cu", "Cu", "Cu", "Cu", "Cu", "Cu", "Cu", "Cu", "Cu", "Cu", "Cu", "Cu", "Cu"], "positions_angstrom": [[0.336, 6.706, 5.623], [4.184, 13.702, 5.623], [2.642, 4.711, 5.773], [6.491, 11.707, 5.773], [2.204, 1.266, 5.622], [6.052, 8.263, 5.622], [0.563, 4.571, 5.5], [4.412, 11.567, 5.5], [5.583, 4.457, 6.158], [2.419, 11.454, 6.158], [0.819, 2.601, 6.373], [4.668, 9.598, 6.373], [4.114, 6.001, 6.308], [0.95, 12.998, 6.308], [5.733, 2.38, 6.342], [2.569, 9.376, 6.342], [3.662, 2.369, 6.717], [0.498, 9.366, 6.717], [5.795, 0.372, 6.924], [2.631, 7.369, 6.924], [1.677, 0.063, 7.44], [5.526, 7.06, 7.44], [0.806, 5.139, 7.73], [4.655, 12.136, 7.73], [3.631, 4.931, 8.267], [7.48, 11.927, 8.267], [5.86, 3.022, 8.517], [2.696, 10.019, 8.517], [3.779, 2.855, 8.732], [0.615, 9.852, 8.732], [2.195, 6.405, 8.719], [6.044, 13.402, 8.719], [1.697, 2.727, 8.983], [5.546, 9.723, 8.983], [3.946, 0.824, 9.302], [0.782, 7.821, 9.302], [0.277, 4.201, 9.532], [4.126, 11.198, 9.532], [1.859, 0.703, 9.532], [5.708, 7.7, 9.532], [6.786, 0.562, 9.742], [3.621, 7.557, 9.747], [5.824, 5.638, 10.043], [2.643, 12.637, 10.04], [1.763, 5.324, 10.52], [5.59, 12.315, 10.516], [3.959, 3.511, 10.734], [0.754, 10.508, 10.732], [6.803, 3.168, 11.246], [3.608, 10.188, 11.253], [2.086, 1.266, 11.576], [5.869, 8.269, 11.571], [6.97, 1.065, 11.737], [3.762, 8.067, 11.725], [7.055, 3.868, 13.485], [3.807, 10.851, 13.457], [4.854, 0.918, 12.014], [1.655, 7.923, 12.018], [3.998, 5.991, 12.317], [0.791, 12.969, 12.176], [3.491, 2.35, 12.649], [7.281, 9.362, 12.611], [1.913, 5.958, 12.65], [5.71, 12.937, 12.632], [6.834, 5.762, 12.603], [3.617, 12.78, 12.712], [2.094, 3.882, 12.917], [5.857, 10.866, 12.989], [4.965, 3.635, 13.286], [1.722, 10.648, 13.294], [7.218, 1.83, 13.603], [3.888, 8.809, 13.6], [10.912, 16.38, 15.172], [15.618, 15.308, 15.811], [13.028, 14.772, 15.236], [11.389, 18.834, 15.244], [15.904, 17.939, 15.394], [13.516, 17.15, 15.606], [12.028, 21.21, 15.432], [9.526, 20.506, 14.682], [13.923, 19.698, 15.244], [12.87, 23.773, 15.558], [9.786, 22.872, 15.425], [14.345, 22.139, 14.241], [13.223, 26.339, 15.337], [10.796, 25.362, 15.406], [15.114, 24.713, 15.461], [11.246, 27.905, 15.292], [15.889, 27.042, 14.866], [12.43, 16.114, 17.433], [10.107, 15.306, 17.512], [14.317, 14.42, 17.474], [12.94, 18.68, 17.393], [10.469, 17.778, 17.36], [14.996, 16.957, 17.515], [13.548, 21.105, 17.37], [10.913, 20.233, 17.36], [15.475, 19.436, 17.31], [14.176, 23.52, 17.495], [11.531, 22.714, 17.378], [16.014, 21.836, 17.419], [14.599, 26.013, 17.424], [12.129, 25.194, 17.455], [9.602, 24.38, 17.417], [12.616, 27.637, 17.362], [10.057, 26.868, 17.317], [13.933, 15.897, 19.444], [11.418, 15.074, 19.444], [8.903, 14.251, 19.444], [14.467, 18.367, 19.444], [11.952, 17.544, 19.444], [9.436, 16.72, 19.444], [15.0, 20.836, 19.444], [12.485, 20.013, 19.444], [9.97, 19.19, 19.444], [15.534, 23.306, 19.444], [13.018, 22.482, 19.444], [10.503, 21.659, 19.444], [16.067, 25.775, 19.444], [13.552, 24.952, 19.444], [11.036, 24.129, 19.444], [14.085, 27.421, 19.444], [11.57, 26.598, 19.444], [10.935, 16.446, 21.5], [15.432, 15.623, 21.5], [12.917, 14.8, 21.5], [11.469, 18.916, 21.5], [15.966, 18.092, 21.5], [13.451, 17.269, 21.5], [12.002, 21.385, 21.5], [9.487, 20.562, 21.5], [13.984, 19.739, 21.5], [12.535, 23.854, 21.5], [10.02, 23.031, 21.5], [14.517, 22.208, 21.5], [13.069, 26.324, 21.5], [10.553, 25.501, 21.5], [15.051, 24.678, 21.5], [11.087, 27.97, 21.5], [15.584, 27.147, 21.5]]}, "structure_relaxed_by_DFT": {"cell_angstrom": [[7.013, 0.0, 0.0], [0.685, 13.993, 0.0], [0.0, 0.0, 27.0]], "elements": ["W", "W", "W", "W", "C", "C", "C", "C", "W", "W", "W", "W", "C", "C", "C", "C", "W", "W", "W", "W", "W", "W", "W", "W", "W", "W", "W", "W", "C", "C", "C", "C", "W", "W", "W", "W", "C", "C", "C", "C", "W", "W", "W", "W", "W", "W", "W", "W", "W", "W", "W", "W", "C", "C", "C", "C", "W", "W", "W", "W", "C", "C", "C", "C", "W", "W", "W", "W", "W", "W", "W", "W", "Cu", "Cu", "Cu", "Cu", "Cu", "Cu", "Cu", "Cu", "Cu", "Cu", "Cu", "Cu", "Cu", "Cu", "Cu", "Cu", "Cu", "Cu", "Cu", "Cu", "Cu", "Cu", "Cu", "Cu", "Cu", "Cu", "Cu", "Cu", "Cu", "Cu", "Cu", "Cu", "Cu", "Cu", "Cu", "Cu", "Cu", "Cu", "Cu", "Cu", "Cu", "Cu", "Cu", "Cu", "Cu", "Cu", "Cu", "Cu", "Cu", "Cu", "Cu", "Cu", "Cu", "Cu", "Cu", "Cu", "Cu", "Cu", "Cu", "Cu", "Cu", "Cu", "Cu", "Cu", "Cu", "Cu", "Cu", "Cu"], "positions_angstrom": [[0.336, 6.706, 5.623], [4.184, 13.702, 5.623], [2.642, 4.711, 5.773], [6.491, 11.707, 5.773], [2.204, 1.266, 5.622], [6.052, 8.263, 5.622], [0.563, 4.571, 5.5], [4.412, 11.567, 5.5], [5.583, 4.457, 6.158], [2.419, 11.454, 6.158], [0.819, 2.601, 6.373], [4.668, 9.598, 6.373], [4.114, 6.001, 6.308], [0.95, 12.998, 6.308], [5.733, 2.38, 6.342], [2.569, 9.376, 6.342], [3.662, 2.369, 6.717], [0.498, 9.366, 6.717], [5.795, 0.372, 6.924], [2.631, 7.369, 6.924], [1.677, 0.063, 7.44], [5.526, 7.06, 7.44], [0.806, 5.139, 7.73], [4.655, 12.136, 7.73], [3.631, 4.931, 8.267], [7.48, 11.927, 8.267], [5.86, 3.022, 8.517], [2.696, 10.019, 8.517], [3.779, 2.855, 8.732], [0.615, 9.852, 8.732], [2.195, 6.405, 8.719], [6.044, 13.402, 8.719], [1.697, 2.727, 8.983], [5.546, 9.723, 8.983], [3.946, 0.824, 9.302], [0.782, 7.821, 9.302], [0.277, 4.201, 9.532], [4.126, 11.198, 9.532], [1.859, 0.703, 9.532], [5.708, 7.7, 9.532], [6.783, 0.581, 9.731], [3.618, 7.571, 9.74], [5.836, 5.638, 10.063], [2.653, 12.637, 10.059], [1.779, 5.315, 10.498], [5.602, 12.312, 10.499], [3.974, 3.544, 10.729], [0.778, 10.544, 10.722], [6.807, 3.176, 11.241], [3.604, 10.194, 11.242], [2.05, 1.289, 11.564], [5.844, 8.272, 11.564], [6.953, 1.085, 11.714], [3.747, 8.086, 11.721], [7.02, 3.849, 13.458], [3.762, 10.865, 13.421], [4.838, 0.967, 12.014], [1.638, 7.976, 12.01], [3.954, 6.024, 12.332], [0.757, 13.003, 12.21], [3.459, 2.396, 12.64], [7.258, 9.405, 12.574], [1.866, 5.981, 12.593], [5.686, 12.963, 12.597], [6.797, 5.778, 12.616], [3.606, 12.801, 12.714], [2.06, 3.912, 12.93], [5.829, 10.885, 12.986], [4.932, 3.676, 13.282], [1.68, 10.676, 13.295], [7.184, 1.816, 13.591], [3.884, 8.835, 13.597], [10.941, 16.38, 15.14], [15.652, 15.358, 15.764], [13.024, 14.765, 15.192], [11.352, 18.843, 15.205], [15.919, 17.934, 15.378], [13.512, 17.146, 15.569], [12.042, 21.183, 15.36], [9.509, 20.521, 14.651], [13.951, 19.685, 15.238], [12.884, 23.76, 15.523], [9.776, 22.888, 15.396], [14.361, 22.109, 14.235], [13.22, 26.34, 15.276], [10.809, 25.38, 15.362], [15.094, 24.726, 15.428], [11.243, 27.911, 15.219], [15.855, 27.086, 14.871], [12.424, 16.115, 17.375], [10.11, 15.305, 17.46], [14.326, 14.425, 17.393], [12.934, 18.681, 17.336], [10.472, 17.784, 17.328], [14.988, 16.959, 17.461], [13.545, 21.11, 17.318], [10.92, 20.247, 17.311], [15.482, 19.436, 17.278], [14.18, 23.521, 17.442], [11.527, 22.716, 17.312], [16.009, 21.839, 17.37], [14.592, 26.027, 17.371], [12.136, 25.196, 17.395], [9.6, 24.396, 17.359], [12.609, 27.639, 17.304], [10.061, 26.878, 17.261], [13.932, 15.912, 19.374], [11.417, 15.089, 19.374], [8.901, 14.266, 19.374], [14.465, 18.381, 19.374], [11.95, 17.558, 19.374], [9.435, 16.735, 19.374], [14.999, 20.851, 19.374], [12.483, 20.028, 19.374], [9.968, 19.204, 19.374], [15.532, 23.32, 19.374], [13.017, 22.497, 19.374], [10.501, 21.674, 19.374], [16.065, 25.79, 19.374], [13.55, 24.966, 19.374], [11.035, 24.143, 19.374], [14.083, 27.436, 19.374], [11.568, 26.613, 19.374], [10.934, 16.46, 21.43], [15.431, 15.637, 21.43], [12.916, 14.814, 21.43], [11.467, 18.93, 21.43], [15.964, 18.107, 21.43], [13.449, 17.284, 21.43], [12.0, 21.399, 21.43], [9.485, 20.576, 21.43], [13.982, 19.753, 21.43], [12.534, 23.869, 21.43], [10.018, 23.046, 21.43], [14.516, 22.222, 21.43], [13.067, 26.338, 21.43], [10.552, 25.515, 21.43], [15.049, 24.692, 21.43], [11.085, 27.984, 21.43], [15.582, 27.161, 21.43]]}, "notes_on_the_results": {"warnings": ["The first layer has been pulled out of shape. For 1 of its 17 Cu, the nearest atom of the film's other layers is 3.34 Å away, against 2.52 Å as it was laid. Parting the film just behind that layer wasn't calculated."]}, "run_times": ["search of a film's placings with PET-MAD (140 atoms): 132 s on 16 vCPUs (Intel Xeon).", "r²SCAN+rVV10 relaxation of a slab, 5 runs (68 to 140 atoms): 48 to 2,616 s each on 16 vCPUs (AMD EPYC, Intel Xeon)."]}